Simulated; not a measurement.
{"formula": "BaZrNb2O8", "space_group": "P-3m1", "property": "band gap under pressure", "method": {"name": "r²SCAN, from cells of slightly less and more volume with the shape and atoms relaxed, at 0 K", "program": "dft", "known_error": "In our tests of r²SCAN on nine mostly stiff crystals without moments, the gap's dE/d ln V was on average 1.0 eV from the measured one and its dE/dP 7 meV per GPa, though a soft crystal's error per GPa can be many times that."}, "notes": ["The remaining notes are on the crystal's structure and ground state.", "In a wide-gap oxide of Ti, V, Nb, Ta, Mo or W, the gap in r²SCAN is typically 0 to 15% below the measured edge of absorption, by our tests."], "caution": "Some of these results are doubtful; see the notes after them.", "values": {"gap_slope_with_pressure_meV_per_GPa": 4.8, "gap_slope_with_log_volume_eV": -0.31, "least_direct_gap_slope_with_log_volume_eV": -0.98, "hydrostatic_bulk_modulus_GPa": 63.9}, "structure": {"cell": {"a": 5.902, "c": 7.245}, "sites": [["Ba", "1a", 0, 0, 0], ["Zr", "1b", 0, 0, 0.5], ["Nb", "2d", "1/3", "2/3", 0.2437], ["O", "2d", "1/3", "2/3", -0.0013], ["O", "6i", 0.1583, 0.8417, 0.319]], "relaxed_in": "r²SCAN", "starting_structure": "a calculated one from the Alexandria database"}, "ground_state": {"method": "r²SCAN", "program": "dft", "energy_above_hull_meV_per_atom": 127, "band_gap_eV": 4.58, "magnetic_order": "none"}, "notes_on_the_results": {"notes": ["With 2% less and more volume (steps of 0.02 in ln V), and the shape and atoms relaxed, the pressure changes by +1.35 and −1.21 GPa, which is a bulk modulus of 63.9 GPa. Each 1% of volume changes a by 0.25% and c by 0.51%.", "The r²SCAN gap changes by +6 meV when squeezed and by −6 meV when stretched, so dE/d ln V is −0.31 eV and dE/dP is 4.8 meV per GPa.", "The least direct gap changes by +19 meV when squeezed and by −20 meV when stretched, so its dE/d ln V is −0.98 eV and its dE/dP is 15.4 meV per GPa.", "A slope of under 1 eV in the volume is within the method's error, so even its sign is unsure."]}, "run_times": {"this_property": ["r²SCAN relaxation in a fixed cell, 5 runs (12 atoms, 240 k-points): from 7 s (1 step) to 12 s (4 steps) on 16 vCPUs (AMD EPYC), summing to 48 s.", "r²SCAN single point with band energies, 3 runs (12 atoms, 4×4×4 k-mesh, bands at 35 k-points): 8 to 12 s each on 4 vCPUs (AMD EPYC), summing to 31 s.", "Together these used 15 vCPU-minutes."]}}